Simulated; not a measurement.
{"formula": "Ag3PO4", "space_group": "P-43n", "property": "an insulator's quasiparticle gap, as photoemission measures it", "method": {"name": "G₀W₀, starting from the crystal as relaxed in r²SCAN", "program": "dft", "settings": {"start": "r²SCAN"}, "as_run": ["G₀W₀ from r²SCAN, by the DFT code, on the structure that r²SCAN relaxed in the DFT code, with the screening's full dependence on frequency and without spin–orbit coupling or phonons."], "by_quantity": ["band gap, least direct gap: G₀W₀ from r²SCAN"], "in_general": "One step of many-body perturbation theory corrects a starting functional's band edges for screened exchange and correlation. Excitons, phonons and spin–orbit coupling, which usually lower absorption edges, are left out. Started from r²SCAN it averaged 0.1 eV above 24 simple solids' measured gaps, and started from HSE06 0.3, scattering by 0.2. Those tests extrapolated the basis, where this calculation takes the DFT code's correction for it, and their errors needn't hold where compact d or f levels form a band edge. The DFT code calculates the quasiparticle levels. Our own scripts extrapolate them in k-points, apply the DFT code's correction for the incomplete basis, interpolate the corrections onto the crystal's denser bands, and for heavy atoms may estimate spin–orbit coupling from its effect in r²SCAN."}, "notes": ["G₀W₀ from r²SCAN, by the DFT code, on the structure that r²SCAN relaxed in the DFT code, with the screening's full dependence on frequency and without spin–orbit coupling or phonons."], "caution": "Some of these results are doubtful; see the notes after them.", "values": {"band_gap_by_G₀W₀_from_r²SCAN_in_eV": 2.41, "least_direct_gap_by_G₀W₀_from_r²SCAN_in_eV": 2.56, "excess_of_the_least_direct_gap_over_the_band_gap_by_G₀W₀_from_r²SCAN_in_eV": 0.15}, "structure": {"cell": {"a": 6.019}, "sites": [["Ag", "6c", 0.25, 0.5, 0], ["P", "2a", 0, 0, 0], ["O", "8e", 0.1488, 0.1488, 0.1488]], "relaxed_in": "r²SCAN", "starting_structure": "a measured one from the Crystallography Open Database"}, "notes_on_the_results": {"notes": ["Band gap by G₀W₀: 2.41 eV, indirect, from M to Γ. The least direct gap is 2.56 eV, at Γ.", "In r²SCAN, G₀W₀'s two edge states lie 0.59 eV apart. With bare exact exchange in place of r²SCAN's exchange and correlation they would lie 9.8 eV apart, so screening takes back 7.4 eV. The quasiparticles' weights Z are 0.76 at the top and 0.82 at the bottom.", "Convergence: 64 k-points, with the screening and the empty bands cut off at 100 eV, give an unconverged 1.68 eV between the final edge states. Extrapolating the mesh, from 32 and 64 points, changes that by +0.01 eV. The DFT code's own correction for the incomplete basis, taken from two further runs on that finer mesh, one without it and one with it and with the program's own choice of bands and screening cutoff, changes those states' separation by +0.72 eV. The numerical error is about ±0.29 eV, mostly from the basis. That error's share from the basis isn't measured for this crystal, but is taken as 40% of the correction, and at least 0.25 eV.", "G₀W₀ more than doubles r²SCAN's gap, so it depends more than usual on that start. In our tests on 14 such crystals (with an extrapolated basis), a start from HSE06 gave 0.1 to 1.3 eV more, with a median of 0.45. The compact d levels of Ag converge very slowly with the basis in GW, so where they form a band edge, the gap rests on the DFT code's correction for that basis, and may be off by a few tenths of an eV. Spin–orbit coupling changes r²SCAN's gap by under 0.02 eV."], "on_the_method": {"caveats": ["The compact d levels of Ag converge very slowly with the basis in GW, so where they form a band edge, the gap rests on the DFT code's correction for that basis, and may be off by a few tenths of an eV.", "The numerical error is about ±0.29 eV, mostly from the basis. That error's share from the basis isn't measured for this crystal, but is taken as 40% of the correction, and at least 0.25 eV.", "G₀W₀ more than doubles r²SCAN's gap, so it depends more than usual on that start. In our tests on 14 such crystals (with an extrapolated basis), a start from HSE06 gave 0.1 to 1.3 eV more, with a median of 0.45."], "uncertainty_of_the_calculation": {"band gap": "0.29 eV"}}}, "run_times": {"this_calculation": ["G₀W₀@r²SCAN quasiparticle energies with their ground state (16 atoms, 32 k-points, 581 bands, 100 eV screening cutoff): 66 s on 4 vCPUs (Intel Xeon).", "G₀W₀@r²SCAN quasiparticle energies with their ground state (16 atoms, 4×4×4 k-mesh, 581 bands, 100 eV screening cutoff): 76 s on 16 vCPUs (Intel Xeon).", "G₀W₀@r²SCAN quasiparticle energies without the basis correction, with their ground state (16 atoms, 4×4×4 k-mesh, 581 bands, 100 eV screening cutoff): 78 s on 4 vCPUs (Intel Xeon).", "G₀W₀@r²SCAN quasiparticle energies with the basis correction, with their ground state (16 atoms, 4×4×4 k-mesh, 388 bands, 100 eV screening cutoff): 92 s on 4 vCPUs (Intel Xeon).", "r²SCAN single point with band energies (16 atoms, 5×5×5 k-mesh, bands at 6 k-points): 10 s on 4 vCPUs (Intel Xeon).", "r²SCAN+SOC single point with band energies (16 atoms, 5×5×5 k-mesh, with a search for the band edges over many further k-points): 17 s on 16 vCPUs (Intel Xeon).", "Together these used 41 vCPU-minutes."]}}